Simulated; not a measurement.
{"formula": "In2Sn3S7", "space_group": "P2_1/m", "property": "relaxed structure and formation energy", "method": {"name": "r²SCAN", "program": "dft", "known_error": "On compounds other than oxides and halides in our tests, it missed measured formation enthalpies by 0.06 eV per atom and volumes by 1.6% on average. Its competing phases and elements may have used one too. Put on one zero, their energies agreed within 0.13 meV per atom in nine of ten, but about one magnetic run in fifty ended in another state."}, "notes": ["The values with spin–orbit coupling rest on a further run, with no atom moved. All the others leave it out.", "The hull is built from a list of measured and predicted phases of these elements, in the same method. Most of those were relaxed by a learned potential and then loosely by DFT, which in a few left the potential's cell as it was.", "A label such as In1 counts that element's sites, in the structure's order.", "Our list of phases has no other structure of this formula, so none was compared."], "caution": "Some of these results are doubtful; see the notes after them.", "values": {"formation_energy_eV_per_atom": -0.564, "energy_above_hull_meV_per_atom": 41, "cohesive_energy_eV_per_atom": 3.5, "band_gap_eV": 0.69, "gap_is_direct": false, "least_direct_gap_eV": 0.72, "density_g_per_cm3": 4.83, "volume_Å3_per_atom": 23.21, "magnetic_order": "none", "formation_energy_with_spin_orbit_eV_per_atom": -0.558, "band_gap_with_spin_orbit_eV": 0.69, "least_direct_gap_with_spin_orbit_eV": 0.72, "dimensions_of_bonding": 3, "is_polar": false, "nearest_neighbours_Å": {"Sn–S": 2.55, "In–S": 2.56}, "neighbours": {"In1 and In2": "6 S at 2.56 to 2.79 Å [InS₆ octahedron, angles 84 to 103°]", "Sn1": "5 S (1 at 2.70, 2 at 2.80 and 2 at 3.02 Å) [1 more S at 3.48 Å]", "Sn2": "8 S (3 at 2.72 to 2.81 and 5 at 3.30 to 3.33 Å)", "Sn3": "6 S at 2.55 to 2.63 Å [SnS₆ octahedron, angles 86 to 96°]", "S1": "3 In (2 at 2.60 and 1 at 2.79 Å) and 2 Sn at 2.70 and 3.33 Å", "S2": "1 Sn at 2.60 Å and 3 In (2 at 2.67 and 1 at 2.72 Å)", "S3": "3 Sn (2 at 2.55 and 1 at 2.81 Å)", "S4": "4 Sn (2 at 2.72 and 2 at 2.80 Å)", "S5": "5 Sn (1 at 2.59, 2 at 2.63 and 2 at 3.33 Å)", "S6": "3 In (2 at 2.62 and 1 at 2.64 Å) and 2 Sn at 3.02 Å", "S7": "3 In (1 at 2.56 and 2 at 2.59 Å) and 2 Sn at 3.30 Å"}, "shortest_distances_of_other_pairs_Å": {"Sn–Sn": 3.65, "In–In": 3.67}, "lowest_mixture_of_other_formulas": [{"formula": "In2S3", "space_group": "I4_1/amd", "share_of_atoms": 0.417, "formation_energy_eV_per_atom": -0.767, "structure_is_from": "the Materials Project"}, {"formula": "Sn2S3", "space_group": "Pnma", "share_of_atoms": 0.417, "formation_energy_eV_per_atom": -0.491, "structure_is_from": "the Materials Project"}, {"formula": "SnS", "space_group": "Pnma", "share_of_atoms": 0.167, "formation_energy_eV_per_atom": -0.488, "structure_is_from": "the Materials Project"}], "energy_above_that_mixture_meV_per_atom": 41}, "structure": {"cell": {"a": 11.529, "b": 3.791, "c": 13.237, "beta": 105.67}, "sites": [["In", "2e", 0.0193, 0.25, 0.1247], ["In", "2e", 0.9717, 0.25, 0.6095], ["Sn", "2e", 0.302, 0.25, -0.0152], ["Sn", "2e", 0.3414, 0.25, 0.7202], ["Sn", "2e", 0.3894, 0.25, 0.389], ["S", "2e", 0.1053, 0.25, 0.8191], ["S", "2e", 0.1555, 0.25, 0.3275], ["S", "2e", 0.5892, 0.25, 0.734], ["S", "2e", 0.6037, 0.25, 0.1266], ["S", "2e", 0.6195, 0.25, 0.475], ["S", "2e", 0.8603, 0.25, 0.9394], ["S", "2e", 0.8833, 0.25, 0.4104]], "relaxed_in": "r²SCAN", "before_relaxation": {"source": "a calculated one from the Materials Project", "space_group": "P2_1/m", "cell": {"a": 11.499, "b": 3.847, "c": 13.081, "beta": 105.84}, "sites": [["In", "2e", 0.013, 0.25, 0.123], ["In", "2e", 0.9771, 0.25, 0.6156], ["Sn", "2e", 0.326, 0.25, 0.0083], ["Sn", "2e", 0.3314, 0.25, 0.7203], ["Sn", "2e", 0.3879, 0.25, 0.3872], ["S", "2e", 0.1114, 0.25, 0.8188], ["S", "2e", 0.1543, 0.25, 0.3279], ["S", "2e", 0.5887, 0.25, 0.737], ["S", "2e", 0.5979, 0.25, 0.1172], ["S", "2e", 0.6181, 0.25, 0.4713], ["S", "2e", 0.8592, 0.25, 0.9358], ["S", "2e", 0.8793, 0.25, 0.4128]]}}, "notes_on_the_results": {"notes": ["DFT reaches this structure both by itself and after a learned potential has taken the relaxation's first steps. No distortion of lower symmetry was looked for, except any that an order of spins or orbitals brings, so the crystal may be unstable against one.", "With a gap as narrow as this crystal's, r²SCAN can put the wrong valley lowest, as it does in Ge.", "Through its 6 S, In1 shares edges with 6 In and 3 Sn, and corners with 5 Sn. Through its 6 S, In2 shares a face with 1 Sn, edges with 6 In, and corners with 7 Sn. Through its 5 S, Sn1 shares a face with 1 Sn, edges with 3 In and 2 Sn, and corners with 3 In and 2 Sn (Sn–S–Sn 145°). Through its 8 S, Sn2 shares faces with 1 In and 3 Sn, edges with 3 Sn, and corners with 6 In and 4 Sn. Through its 6 S, Sn3 shares edges with 7 Sn, and corners with 3 In and 2 Sn (Sn–S–Sn 168°).", "The formation energy is relative to tetragonal In, grey Sn and orthorhombic S₈.", "The relaxed crystal is itself among the listed phases, one from the Materials Project, and the Materials Project or the COD lists a sample in its space group.", "No moments survive from a start with parallel spins.", "The band gap is indirect, from a point near k = (0.21, 0, −0.17) to a point near k = (0, 0.47, 0.5). The least direct gap lies at Γ. Here k is in the reciprocal axes of the conventional cell.", "At its size, the gap in r²SCAN is typically 20 to 40% too narrow, by our tests, and can be under half the real one."]}, "run_times": {"relaxation_and_ground_state": ["r²SCAN single point, 3 runs (24 atoms): from 14 s (24 k-points) to 26 s (18 k-points, spin-polarised) on 4 vCPUs (AMD EPYC), summing to 62 s.", "r²SCAN single point (24 atoms, 72 k-points): 12 s on 16 vCPUs (AMD EPYC).", "r²SCAN relaxation, 2 runs (24 atoms, 8 steps): 13 s (18 k-points) and 18 s (42 k-points) on 16 vCPUs (AMD EPYC).", "r²SCAN single point with band energies, 3 runs (24 atoms, 42 k-points): from 10 s (bands at 8 k-points) to 22 s (bands at 100 k-points) on 16 vCPUs (AMD EPYC), summing to 43 s.", "r²SCAN+SOC single point with band energies (24 atoms, 24 k-points, bands at 14 k-points): 24 s on 16 vCPUs (AMD EPYC).", "Together these used 33 vCPU-minutes."]}}